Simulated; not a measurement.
{"formula": "NbCoIrZn", "space_group": "F-43m", "property": "Bader charges", "method": {"name": "r²SCAN, with Bader's analysis of the density", "program": "our DFT code", "known_error": "In our tests on over 100 crystals, our DFT code's and VASP's mean charges of an element differed by 0.01 e in the median, and by about 0.3 e at most, in perchlorates, where our DFT code's match a calculation with all the electrons."}, "notes": ["A Bader charge is not an oxidation state: in a salt it's usually smaller, and in an alloy it also counts how the atoms share the space.", "Our own script averages the atoms' charges, and gives any maximum of the density on a bond between two like atoms of a non-metal or metalloid to those atoms.", "Electrons between the atoms, as in an electride, count as an atom's unless the density has a maximum there.", "The values leave out spin–orbit coupling.", "The remaining notes are on the crystal's structure and ground state.", "r²SCAN can give a metal moments that are too large, or that the real one lacks, and can choose the wrong order."], "caution": "The crystal's structure or ground state is in some doubt; see the notes after the results.", "values": {"mean_charges_e": {"Nb": 1.37, "Co": -0.12, "Ir": -1.53, "Zn": 0.28}, "mean_basin_volumes_Å3": {"Nb": 12.5, "Co": 12.5, "Ir": 20.5, "Zn": 11.2}}, "structure": {"cell": {"a": 6.098}, "sites": [["Nb", "4a", 0, 0, 0], ["Co", "4c", 0.25, 0.25, 0.25], ["Ir", "4d", 0.75, 0.75, 0.75], ["Zn", "4b", 0.5, 0.5, 0.5]], "relaxed_in": "r²SCAN", "starting_structure": "a calculated one from the Alexandria database"}, "ground_state": {"method": "r²SCAN", "program": "our DFT code", "energy_above_hull_meV_per_atom": 0, "magnetic_order": "antiferromagnetic"}, "notes_on_the_results": {"notes": ["The remaining notes are on the crystal's structure and ground state.", "The crystal's relaxation moved far from the starting structure.", "The crystal's relaxation began in space group I-4m2 with 4 atoms in the primitive cell, and ended within 0.03 Å of the higher symmetry of space group F-43m."]}, "run_times": {"this_property": ["Our DFT code, r²SCAN single point with Bader charges (8 atoms, 768 k-points, spin-polarised): 2.5 min on 4 vCPUs (AMD EPYC)."]}}